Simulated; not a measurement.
{"formula": "Zr6NiIr5", "space_group": "Immm", "property": "relaxed structure and formation energy", "method": {"name": "r²SCAN", "program": "dft", "known_error": "On alloys and other crystals with few anions or none in our tests, it missed measured formation enthalpies by 0.05 eV per atom and volumes by 1.5% on average. Its competing phases and elements may have used any of our builds. Put on one zero, their energies agreed within 0.13 meV per atom in nine of ten, but about one magnetic run in fifty ended in another state."}, "notes": ["The values with spin–orbit coupling rest on a further run, with no atom moved. All the others leave it out.", "The hull is built from a list of measured and predicted phases of these elements, in the same method. Most of those were relaxed by a learned potential and then loosely by DFT, which in a few left the potential's cell as it was.", "In our tests the cohesive energies of 22 transition metals missed by 0.4 eV per atom on average, and a compound carries its elements' errors in proportion.", "The states at the Fermi level are averaged over about 0.1 eV.", "A label such as Zr1 counts that element's sites, in the structure's order.", "The formation energy is relative to ω-Zr (lower in r²SCAN than its usual form), ferromagnetic fcc Ni and fcc Ir.", "Our list of phases has no other structure of this formula, so none was compared."], "structure": {"cell": {"a": 4.559, "b": 6.723, "c": 13.781}, "sites": [["Zr", "4g", 0, 0.2404, 0], ["Zr", "8l", 0, 0.256, 0.3356], ["Ni", "2b", 0, 0.5, 0.5], ["Ir", "2c", 0.5, 0.5, 0], ["Ir", "4i", 0, 0, 0.1779], ["Ir", "4j", 0.5, 0, 0.3402]], "relaxed_in": "r²SCAN", "before_relaxation": {"source": "a calculated one from the Alexandria database", "space_group": "C2/m", "cell": {"a": 14.629, "b": 6.632, "c": 4.654, "beta": 107.41}, "sites": [["Zr", "4g", 0, 0.2448, 0], ["Zr", "8j", 0.1646, 0.2474, 0.6646], ["Ni", "2c", 0, 0, 0.5], ["Ir", "2d", 0, 0.5, 0.5], ["Ir", "4i", 0.1692, 0, 0.1653], ["Ir", "4i", 0.3332, 0, 0.8292]]}}, "values": {"formation_energy_eV_per_atom": -0.792, "energy_above_hull_meV_per_atom": 99, "cohesive_energy_eV_per_atom": 6.99, "band_gap_eV": 0.0, "states_at_fermi_level_per_eV_per_atom": 0.63, "unenhanced_sommerfeld_coefficient_mJ_per_K2_per_mol_of_atoms": 1.48, "density_g_per_cm3": 12.32, "volume_Å3_per_atom": 17.6, "magnetic_order": "none", "formation_energy_with_spin_orbit_eV_per_atom": -0.785, "band_gap_with_spin_orbit_eV": 0.0, "states_at_fermi_level_with_spin_orbit_per_eV_per_atom": 0.64, "dimensions_of_bonding": 3, "is_polar": false, "nearest_neighbours_Å": {"Zr–Ir": 2.77, "Zr–Ni": 2.79}, "neighbours": {"Zr1": "2 Ni at 2.79 Å, 6 Ir (2 at 2.81, 2 at 2.87 and 2 at 2.94 Å) and 6 Zr (4 at 3.21, 1 at 3.23 and 1 at 3.49 Å)", "Zr2": "7 Ir at 2.77 to 2.93 Å, 1 Ni at 2.80 Å and 6 Zr (2 at 3.21, 3 at 3.28 and 1 at 3.44 Å)", "Ni": "8 Zr (4 at 2.79 and 4 at 2.80 Å) [cube]", "Ir1": "8 Zr (4 at 2.84 and 4 at 2.87 Å) and 4 Ir at 3.17 Å", "Ir2": "8 Zr (2 at 2.77, 4 at 2.81 and 2 at 2.94 Å) and 2 Ir at 3.19 Å", "Ir3": "8 Zr (2 at 2.81, 4 at 2.86 and 2 at 2.93 Å) and 4 Ir (2 at 3.17 and 2 at 3.19 Å)"}, "shortest_distances_of_other_pairs_Å": {"Ni–Ir": 3.35}, "lowest_mixture_of_other_formulas": [{"formula": "ZrIr", "space_group": "Cmcm", "share_of_atoms": 0.667, "formation_energy_eV_per_atom": -0.972, "structure_is_from": "the Materials Project"}, {"formula": "Zr2NiIr", "space_group": "Pmn2_1", "share_of_atoms": 0.333, "formation_energy_eV_per_atom": -0.73, "structure_is_by_analogy": true}], "energy_above_that_mixture_meV_per_atom": 99}, "notes_on_the_results": {"notes": ["DFT reaches this structure both by itself and after a learned potential has taken the relaxation's first steps. No distortion of lower symmetry was looked for, except any that an order of spins or orbitals brings, so the crystal may be unstable against one.", "The crystal's relaxation began in space group C2/m with 12 atoms in the primitive cell, and ended within 0.03 Å of the higher symmetry of space group Immm.", "No lower state came from starting with parallel or opposed spins."]}, "run_times": {"relaxation_and_ground_state": ["The learned potential PET-OMat, first guess at the structure, which DFT may not use (12 atoms): 10 s on 4 vCPUs (AMD EPYC).", "r²SCAN single point, 3 runs (12 atoms): from 30 s (160 k-points, light settings) to 48 s (48 k-points, spin-polarised) on 4 vCPUs (Intel Xeon), summing to 1.8 min.", "r²SCAN single point, 8 runs (12 atoms, 160 k-points, spin-polarised, light settings): 16 to 29 s each on 16 vCPUs (Intel Xeon), summing to 2.9 min.", "r²SCAN relaxation, 4 runs (12 atoms): from 16 s (64 k-points, 4 steps) to 41 s (192 k-points, 9 steps) on 16 vCPUs (Intel Xeon), summing to 1.9 min.", "r²SCAN single point with band energies (12 atoms, 192 k-points, bands at 286 k-points): 32 s on 16 vCPUs (Intel Xeon).", "r²SCAN single point with density of states (12 atoms, 100 k-points, 800-point k-mesh for the density of states): 17 s on 16 vCPUs (Intel Xeon).", "r²SCAN+SOC single point with density of states (12 atoms, 100 k-points, 800-point k-mesh for the density of states): 71 s on 16 vCPUs (Intel Xeon).", "Together these used 2.0 vCPU-hours."]}}